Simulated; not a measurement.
{"formula": "TlLuNb6Cl18", "space_group": "R3", "property": "electric field gradients and quadrupole couplings", "method": {"name": "r²SCAN", "program": "dft", "known_error": "In our tests on 74 crystals, 83 quadrupole couplings of various elements lay typically 10% from the measured ones, and within 25% four times in five, though small ones can be far off."}, "notes": ["The gradients are for atoms at rest. Vzz is the tensor's principal value of largest size. A coupling is the size of eQVzz/h, for the isotope's tabulated quadrupole moment Q (Stone, IAEA, INDC(NDS)-0833, 2021). A site's number counts its element's sites in the structure's order.", "Spin–orbit coupling is left out, which can move the gradients at and beside Tl and Lu. In our tests it moved some heavy elements' by next to nothing, and Bi's in Bi₂Se₃ by over half.", "We haven't compared a gradient at Tl with measurement, so the known error doesn't cover it.", "The remaining notes are on the crystal's structure and ground state.", "The gap of a halide in r²SCAN is typically 25 to 35% too narrow, by our tests."], "structure": {"cell": {"a": 9.345, "c": 25.452}, "sites": [["Tl", "3a", 0, 0, 0.0027], ["Lu", "3a", 0, 0, 0.2802], ["Nb", "9b", 0.043, 0.1976, 0.8281], ["Nb", "9b", 0.1797, 0.7108, 0.4015], ["Cl", "9b", 0.0232, 0.2383, 0.2227], ["Cl", "9b", 0.0514, 0.2334, 0.6712], ["Cl", "9b", 0.0522, 0.2514, 0.4488], ["Cl", "9b", 0.1197, 0.6944, 0.0069], ["Cl", "9b", 0.1343, 0.7181, 0.7806], ["Cl", "9b", 0.1513, 0.7174, 0.5586]], "relaxed_in": "r²SCAN", "starting_structure": "a guess, made by putting other elements into another crystal's structure, and relaxing or resizing it with learned potentials"}, "values": {"sites": {"Tl": {"Vzz_1e21_V_per_m2": -2.11, "asymmetry": 0.0}, "Lu": {"Vzz_1e21_V_per_m2": -1.21, "asymmetry": 0.0, "isotope": "175Lu", "quadrupole_coupling_size_MHz": 102, "highest_NQR_line_MHz": 21.9}, "Nb1": {"Vzz_1e21_V_per_m2": -4.94, "asymmetry": 0.21, "isotope": "93Nb", "quadrupole_coupling_size_MHz": 38.2, "highest_NQR_line_MHz": 6.34}, "Nb2": {"Vzz_1e21_V_per_m2": -4.41, "asymmetry": 0.27, "isotope": "93Nb", "quadrupole_coupling_size_MHz": 34.1, "highest_NQR_line_MHz": 5.65}, "Cl1": {"Vzz_1e21_V_per_m2": 11.1, "asymmetry": 0.27, "Vzz_axis": "at 30° to its shortest bond (to Lu)", "isotope": "35Cl", "quadrupole_coupling_size_MHz": 21.9, "highest_NQR_line_MHz": 11.1}, "Cl2": {"Vzz_1e21_V_per_m2": -8.45, "asymmetry": 0.58, "Vzz_axis": "at 86° to its shortest bond (to Nb)", "isotope": "35Cl", "quadrupole_coupling_size_MHz": 16.7, "highest_NQR_line_MHz": 8.81}, "Cl3": {"Vzz_1e21_V_per_m2": -9.06, "asymmetry": 0.5, "Vzz_axis": "at 89° to its shortest bond (to Nb)", "isotope": "35Cl", "quadrupole_coupling_size_MHz": 17.9, "highest_NQR_line_MHz": 9.31}, "Cl4": {"Vzz_1e21_V_per_m2": 10.1, "asymmetry": 0.59, "Vzz_axis": "at 30° to its shortest bond (to Lu)", "isotope": "35Cl", "quadrupole_coupling_size_MHz": 20.0, "highest_NQR_line_MHz": 10.5}, "Cl5": {"Vzz_1e21_V_per_m2": -8.68, "asymmetry": 0.59, "Vzz_axis": "at 86° to its shortest bond (to Nb)", "isotope": "35Cl", "quadrupole_coupling_size_MHz": 17.1, "highest_NQR_line_MHz": 9.06}, "Cl6": {"Vzz_1e21_V_per_m2": -7.51, "asymmetry": 0.68, "Vzz_axis": "at 87° to its shortest bond (to Nb)", "isotope": "35Cl", "quadrupole_coupling_size_MHz": 14.8, "highest_NQR_line_MHz": 7.97}}}, "ground_state": {"method": "r²SCAN", "program": "dft", "energy_above_hull_meV_per_atom": 0, "magnetic_order": "none"}, "notes_on_the_results": {"notes": ["By Löwdin's projections, Cl1's p orbital along the axis of Vzz holds 1.72 electrons, and the two across it 1.88 each on average; Cl3's p orbital along the axis of Vzz holds 1.87 electrons, and the two across it 1.71 each on average; Cl4's p orbital along the axis of Vzz holds 1.73 electrons, and the two across it 1.88 each on average. These counts move charge from anions to cations, so they compare only between sites with like neighbours, and to about 0.03 electron. In our tests an imbalance of under 0.2 electron followed the gradient poorly."]}, "run_times": {"this_property": ["r²SCAN single point with electric field gradients (26 atoms, 4×4×4 k-mesh): 12 s on 16 vCPUs (AMD EPYC).", "r²SCAN single point (26 atoms, 4×4×4 k-mesh): 23 s on 16 vCPUs (Intel Xeon).", "Together these used 9.3 vCPU-minutes."]}}